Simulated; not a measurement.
{"formula": "Y2PtN2", "space_group": "I4/mmm", "property": "Raman spectrum", "method": {"name": "harmonic modes at Γ, from force constants by perturbation theory in r²SCAN", "program": "Our DFT code, with our own scripts for the modes and their symmetries", "known_error": "In our tests on 8 metals, half of 23 measured Raman lines were met within 2.1%, but three were 13 to 15% off."}, "notes": ["Only a few kinds of bond are examined in naming a mode's motion, so it may also stretch others.", "The lines' areas aren't calculated.", "The k-points can move a metal's low modes far: in our tests a denser mesh raised one by half in one metal, and made a large imaginary one real in another.", "The values leave out spin–orbit coupling."], "caution": "Some of these results are doubtful; see the notes after them.", "structure": {"cell": {"a": 3.44, "c": 12.69}, "sites": [["Y", "4e", 0, 0, 0.3458], ["Pt", "2a", 0, 0, 0], ["N", "4e", 0, 0, 0.1651]], "relaxed_in": "r²SCAN", "starting_structure": "a calculated one from the Alexandria database"}, "values": {"lines_allowed_by_symmetry": 4, "strongest_line_cm-1": null, "strongest_line_percent_of_area": null, "strongest_line_efficiency_1e-9_per_cm_per_sr": null, "total_efficiency_1e-9_per_cm_per_sr": null, "lines": [{"frequency_cm-1": 154, "symmetry": "Eg", "kinetic_energy_and_motion": "Y 98%"}, {"frequency_cm-1": 244, "symmetry": "A1g", "kinetic_energy_and_motion": "Y 100%"}, {"frequency_cm-1": 304, "symmetry": "Eg", "kinetic_energy_and_motion": "N 98%"}, {"frequency_cm-1": 638, "symmetry": "A1g", "kinetic_energy_and_motion": "N 100%; stretches Pt–N"}], "optical_modes_by_where_symmetry_allows_them": {"Raman": "2A1g + 2Eg", "infrared": "2A2u + 2Eu"}}, "ground_state": {"method": "r²SCAN", "program": "our DFT code", "energy_above_hull_meV_per_atom": 0, "magnetic_order": "none"}, "repeats": [{"of": "the Raman spectrum", "report": ["Where the record gives no value, any figure that this repeat has for it isn't a value either.", "The force constants were calculated again, by displacements in VASP with r²SCAN, on the first calculation's structure, with no atom relaxed again. The highest mode lies at 640 cm⁻¹."]}], "notes_on_the_results": {"notes": ["In r²SCAN the crystal has no gap, so any laser would be in resonance.", "A separate calculation of its harmonic spectrum, by frozen waves, found no imaginary mode at its own wavevectors.", "The remaining notes are on the crystal's structure and ground state.", "The ground state's bands, in r²SCAN, touch or overlap only slightly, and that functional can close a real gap.", "Spin–orbit coupling takes the ground state's density of states at the Fermi level from 0.05 to 0.07 per eV per atom."]}, "run_times": {"this_property": ["Our DFT code, r²SCAN DFPT Γ-point phonons with their ground state (5 atoms, 1,125 k-points): 57 s on 16 vCPUs (AMD EPYC)."]}}